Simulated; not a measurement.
{"material": "amorphous Al₀.₈Sn₀.₂O₁.₆ on GaN", "family": "amorphous insulators on GaN and silicon carbide", "design": {"channel": "GaN", "host": "Al", "guest": "Sn", "share": 0.2, "nitrogen": 0}, "what": "one periodic stack of amorphous Al₀.₈Sn₀.₂O₁.₆ and GaN(0001), with two interfaces", "formula": "Al40Ga120Sn10H18N120O89", "method": "Quenched from the melt with the learned potential PET-MAD, and partly relaxed in r²SCAN with the channel's inner planes held. The barriers use this stack's line-up, HSE06 edges for the channel, and dielectric-dependent PBE0 edges for the vibrating glass. The channel is two mirrored halves, whose backs are capped with hydrogen and face each other across a gap.", "check_against_measurements": {"summary": "Barriers for holes were compared with 18 photoemission values from three groups, mostly of simple oxides on GaN. A change of insulator within one group's values was 0.63 eV off, against 1.03 eV for predicting no change, but among the metal oxides alone it was hardly better than predicting no change. Barriers for electrons failed the same check (1.6 eV off, no better than no change), and oxynitrides, the interface's own dipole and the other properties are unchecked.", "properties": {"barrier for holes": {"bar": "missed, with an error in a change of 0.63 eV, where 0.5 was allowed and predicting no change gives 1.03", "least_change_taken_as_resolved": "0.65 eV"}}, "failed": {"barrier for electrons": "an error in a change of 1.63 eV, against a bar of 0.50 and 1.60 for predicting no change"}}, "known_limit": "Against 12 measured cases on GaN and SiC, ten of this method's conduction edges were within about 0.8 eV, as often high as low. MgO's was about 3 eV too low, and that of an oxide of Al and Ti 1.5 eV too high. So a change in the barrier for electrons between insulators was no better than predicting none.", "caveats": ["By our own rule, a cell is partly crystallised if its cations' strongest Bragg peak is over half a perfect crystal's. Glassy ones have 0.15 to 0.4 of it, and some lie between.", "The hybrid's gaps of these glasses can miss those of real films by about 2 eV either way. Silica's is 9.9 eV against a measured 8.9 (Afanas'ev and Stesmans, 2000), and MgO's barriers on GaN are 2.3 eV for holes and 0.1 for electrons, against a measured 1.2 and 2.8 (Supardan and colleagues, 2019)."], "against_photoemission": "This very pair wasn't compared. In the check's Al₂O₃ on GaN, the insulator's conduction edge over the channel's valence edge is 0.13 eV above the median of 3 series of measurements (whose values span 0.8 eV), and the barrier for holes is within 0.1 eV of the median of 2 series of measurements (whose values span 0.8 eV). This design may miss by another amount.", "quench_ps": 13.8, "partly_crystallised": false, "strongest_bragg_peak_of_the_cations": 0.176, "barriers_ev": {"electrons": 0.872, "holes": 1.459}, "r2scan_gap_at_one_k_point_ev": 2.017, "largest_force_left_ev_angstrom": 0.08, "structure_from_learned_potential": {"lattice_angstrom": [[9.567, 5.524, 0.0], [-9.567, 5.524, 0.0], [0.0, 0.0, 47.935]], "sites_fractional": [["Ga", 0.9983, 0.4979, 0.5851], ["Ga", 0.1646, 0.832, 0.584], ["Ga", 0.0022, 0.997, 0.5868], ["Ga", 0.1597, 0.3285, 0.587], ["Ga", 0.3332, 0.6663, 0.5831], ["Ga", 0.3336, 0.1678, 0.5859], ["Ga", 0.4995, 0.4988, 0.5821], ["Ga", 0.6691, 0.8341, 0.585], ["Ga", 0.4981, 0.9971, 0.5881], ["Ga", 0.6671, 0.3321, 0.5822], ["Ga", 0.8349, 0.6658, 0.5822], ["Ga", 0.8333, 0.1658, 0.587], ["N", 0.1654, 0.665, 0.5715], ["N", 0.3327, 0.0015, 0.5726], ["N", 0.1663, 0.1658, 0.5729], ["N", 0.3282, 0.4954, 0.5723], ["N", 0.5017, 0.8336, 0.5716], ["N", 0.4971, 0.3307, 0.5708], ["N", 0.6666, 0.6658, 0.5709], ["N", 0.8374, 0.9998, 0.573], ["N", 0.6636, 0.1615, 0.5726], ["N", 0.8342, 0.4981, 0.5702], ["N", 0.0015, 0.8353, 0.5707], ["N", 0.9988, 0.332, 0.5719], ["Ga", 0.1659, 0.6661, 0.5309], ["Ga", 0.3341, 0.0008, 0.5317], ["Ga", 0.1666, 0.1665, 0.5319], ["Ga", 0.3314, 0.4986, 0.5311], ["Ga", 0.5007, 0.8343, 0.5312], ["Ga", 0.499, 0.3322, 0.5304], ["Ga", 0.6669, 0.6672, 0.5305], ["Ga", 0.8346, 0.0004, 0.5319], ["Ga", 0.6662, 0.1647, 0.5317], ["Ga", 0.834, 0.4997, 0.5303], ["Ga", 0.0008, 0.8347, 0.5306], ["Ga", 0.9998, 0.3329, 0.5315], ["N", 0.0, 0.5, 0.5178], ["N", 0.1667, 0.8333, 0.5178], ["N", 0.0, 0.0, 0.5178], ["N", 0.1667, 0.3333, 0.5178], ["N", 0.3333, 0.6667, 0.5178], ["N", 0.3333, 0.1667, 0.5178], ["N", 0.5, 0.5, 0.5178], ["N", 0.6667, 0.8333, 0.5178], ["N", 0.5, 0.0, 0.5178], ["N", 0.6667, 0.3333, 0.5178], ["N", 0.8333, 0.6667, 0.5178], ["N", 0.8333, 0.1667, 0.5178], ["Ga", 0.0, 0.5, 0.477], ["Ga", 0.1667, 0.8333, 0.477], ["Ga", 0.0, 0.0, 0.477], ["Ga", 0.1667, 0.3333, 0.477], ["Ga", 0.3333, 0.6667, 0.477], ["Ga", 0.3333, 0.1667, 0.477], ["Ga", 0.5, 0.5, 0.477], ["Ga", 0.6667, 0.8333, 0.477], ["Ga", 0.5, 0.0, 0.477], ["Ga", 0.6667, 0.3333, 0.477], ["Ga", 0.8333, 0.6667, 0.477], ["Ga", 0.8333, 0.1667, 0.477], ["N", 0.1667, 0.6667, 0.4636], ["N", 0.3333, 1.0, 0.4636], ["N", 0.1667, 0.1667, 0.4636], ["N", 0.3333, 0.5, 0.4636], ["N", 0.5, 0.8333, 0.4636], ["N", 0.5, 0.3333, 0.4636], ["N", 0.6667, 0.6667, 0.4636], ["N", 0.8333, 1.0, 0.4636], ["N", 0.6667, 0.1667, 0.4636], ["N", 0.8333, 0.5, 0.4636], ["N", 0.0, 0.8333, 0.4636], ["N", 1.0, 0.3333, 0.4636], ["Ga", 0.1667, 0.6667, 0.4228], ["Ga", 0.3333, 1.0, 0.4228], ["Ga", 0.1667, 0.1667, 0.4228], ["Ga", 0.3333, 0.5, 0.4228], ["Ga", 0.5, 0.8333, 0.4228], ["Ga", 0.5, 0.3333, 0.4228], ["Ga", 0.6667, 0.6667, 0.4228], ["Ga", 0.8333, 1.0, 0.4228], ["Ga", 0.6667, 0.1667, 0.4228], ["Ga", 0.8333, 0.5, 0.4228], ["Ga", 0.0, 0.8333, 0.4228], ["Ga", 1.0, 0.3333, 0.4228], ["N", 0.0, 0.5, 0.4094], ["N", 0.1667, 0.8333, 0.4094], ["N", 0.0, 0.0, 0.4094], ["N", 0.1667, 0.3333, 0.4094], ["N", 0.3333, 0.6667, 0.4094], ["N", 0.3333, 0.1667, 0.4094], ["N", 0.5, 0.5, 0.4094], ["N", 0.6667, 0.8333, 0.4094], ["N", 0.5, 0.0, 0.4094], ["N", 0.6667, 0.3333, 0.4094], ["N", 0.8333, 0.6667, 0.4094], ["N", 0.8333, 0.1667, 0.4094], ["Ga", 0.0, 0.5, 0.3686], ["Ga", 0.1667, 0.8333, 0.3686], ["Ga", 0.0, 0.0, 0.3686], ["Ga", 0.1667, 0.3333, 0.3686], ["Ga", 0.3333, 0.6667, 0.3686], ["Ga", 0.3333, 0.1667, 0.3686], ["Ga", 0.5, 0.5, 0.3686], ["Ga", 0.6667, 0.8333, 0.3686], ["Ga", 0.5, 0.0, 0.3686], ["Ga", 0.6667, 0.3333, 0.3686], ["Ga", 0.8333, 0.6667, 0.3686], ["Ga", 0.8333, 0.1667, 0.3686], ["N", 0.1667, 0.6667, 0.3552], ["N", 0.3333, 1.0, 0.3552], ["N", 0.1667, 0.1667, 0.3552], ["N", 0.3333, 0.5, 0.3552], ["N", 0.5, 0.8333, 0.3552], ["N", 0.5, 0.3333, 0.3552], ["N", 0.6667, 0.6667, 0.3552], ["N", 0.8333, 1.0, 0.3552], ["N", 0.6667, 0.1667, 0.3552], ["N", 0.8333, 0.5, 0.3552], ["N", 0.0, 0.8333, 0.3552], ["N", 1.0, 0.3333, 0.3552], ["H", 0.3333, 1.0, 0.334], ["H", 0.1667, 0.1667, 0.334], ["H", 0.3333, 0.5, 0.334], ["H", 0.5, 0.8333, 0.334], ["H", 0.6667, 0.6667, 0.334], ["H", 0.6667, 0.1667, 0.334], ["H", 0.8333, 0.5, 0.334], ["H", 0.0, 0.8333, 0.334], ["H", 1.0, 0.3333, 0.334], ["Ga", 0.0052, 0.5063, 0.0006], ["Ga", 0.1774, 0.842, 0.9981], ["Ga", 0.008, 0.0066, 0.9983], ["Ga", 0.1713, 0.3436, 0.0008], ["Ga", 0.3436, 0.6747, 0.0017], ["Ga", 0.3437, 0.1721, 0.9977], ["Ga", 0.5023, 0.499, 0.0003], ["Ga", 0.6721, 0.8299, 0.0013], ["Ga", 0.5041, 0.0005, 0.0018], ["Ga", 0.6803, 0.3363, 0.9981], ["Ga", 0.8379, 0.6676, 0.0019], ["Ga", 0.8417, 0.1675, 0.0015], ["N", 0.174, 0.6744, 0.0133], ["N", 0.3403, 0.0062, 0.0137], ["N", 0.1761, 0.1753, 0.012], ["N", 0.339, 0.505, 0.014], ["N", 0.5089, 0.8376, 0.0147], ["N", 0.5112, 0.3349, 0.0123], ["N", 0.6698, 0.6641, 0.0145], ["N", 0.8393, 0.9984, 0.0135], ["N", 0.6728, 0.1677, 0.0128], ["N", 0.839, 0.5016, 0.0142], ["N", 0.0072, 0.8383, 0.012], ["N", 0.0027, 0.3385, 0.0145], ["Ga", 0.1674, 0.6682, 0.054], ["Ga", 0.3337, 0.0009, 0.054], ["Ga", 0.1684, 0.1678, 0.0533], ["Ga", 0.3341, 0.5004, 0.0545], ["Ga", 0.5011, 0.8339, 0.0549], ["Ga", 0.5016, 0.3329, 0.0533], ["Ga", 0.6666, 0.6659, 0.0546], ["Ga", 0.8344, 0.9994, 0.0542], ["Ga", 0.6675, 0.1674, 0.0539], ["Ga", 0.8336, 0.4994, 0.0544], ["Ga", 0.0017, 0.8346, 0.0534], ["Ga", 0.0004, 0.3344, 0.0546], ["N", 0.0, 0.5, 0.0675], ["N", 0.1667, 0.8333, 0.0675], ["N", 0.0, 0.0, 0.0675], ["N", 0.1667, 0.3333, 0.0675], ["N", 0.3333, 0.6667, 0.0675], ["N", 0.3333, 0.1667, 0.0675], ["N", 0.5, 0.5, 0.0675], ["N", 0.6667, 0.8333, 0.0675], ["N", 0.5, 0.0, 0.0675], ["N", 0.6667, 0.3333, 0.0675], ["N", 0.8333, 0.6667, 0.0675], ["N", 0.8333, 0.1667, 0.0675], ["Ga", 0.0, 0.5, 0.1084], ["Ga", 0.1667, 0.8333, 0.1084], ["Ga", 0.0, 0.0, 0.1084], ["Ga", 0.1667, 0.3333, 0.1084], ["Ga", 0.3333, 0.6667, 0.1084], ["Ga", 0.3333, 0.1667, 0.1084], ["Ga", 0.5, 0.5, 0.1084], ["Ga", 0.6667, 0.8333, 0.1084], ["Ga", 0.5, 0.0, 0.1084], ["Ga", 0.6667, 0.3333, 0.1084], ["Ga", 0.8333, 0.6667, 0.1084], ["Ga", 0.8333, 0.1667, 0.1084], ["N", 0.1667, 0.6667, 0.1217], ["N", 0.3333, 1.0, 0.1217], ["N", 0.1667, 0.1667, 0.1217], ["N", 0.3333, 0.5, 0.1217], ["N", 0.5, 0.8333, 0.1217], ["N", 0.5, 0.3333, 0.1217], ["N", 0.6667, 0.6667, 0.1217], ["N", 0.8333, 1.0, 0.1217], ["N", 0.6667, 0.1667, 0.1217], ["N", 0.8333, 0.5, 0.1217], ["N", 0.0, 0.8333, 0.1217], ["N", 1.0, 0.3333, 0.1217], ["Ga", 0.1667, 0.6667, 0.1625], ["Ga", 0.3333, 1.0, 0.1625], ["Ga", 0.1667, 0.1667, 0.1625], ["Ga", 0.3333, 0.5, 0.1625], ["Ga", 0.5, 0.8333, 0.1625], ["Ga", 0.5, 0.3333, 0.1625], ["Ga", 0.6667, 0.6667, 0.1625], ["Ga", 0.8333, 1.0, 0.1625], ["Ga", 0.6667, 0.1667, 0.1625], ["Ga", 0.8333, 0.5, 0.1625], ["Ga", 0.0, 0.8333, 0.1625], ["Ga", 1.0, 0.3333, 0.1625], ["N", 0.0, 0.5, 0.1759], ["N", 0.1667, 0.8333, 0.1759], ["N", 0.0, 0.0, 0.1759], ["N", 0.1667, 0.3333, 0.1759], ["N", 0.3333, 0.6667, 0.1759], ["N", 0.3333, 0.1667, 0.1759], ["N", 0.5, 0.5, 0.1759], ["N", 0.6667, 0.8333, 0.1759], ["N", 0.5, 0.0, 0.1759], ["N", 0.6667, 0.3333, 0.1759], ["N", 0.8333, 0.6667, 0.1759], ["N", 0.8333, 0.1667, 0.1759], ["Ga", 0.0, 0.5, 0.2167], ["Ga", 0.1667, 0.8333, 0.2167], ["Ga", 0.0, 0.0, 0.2167], ["Ga", 0.1667, 0.3333, 0.2167], ["Ga", 0.3333, 0.6667, 0.2167], ["Ga", 0.3333, 0.1667, 0.2167], ["Ga", 0.5, 0.5, 0.2167], ["Ga", 0.6667, 0.8333, 0.2167], ["Ga", 0.5, 0.0, 0.2167], ["Ga", 0.6667, 0.3333, 0.2167], ["Ga", 0.8333, 0.6667, 0.2167], ["Ga", 0.8333, 0.1667, 0.2167], ["N", 0.1667, 0.6667, 0.2301], ["N", 0.3333, 1.0, 0.2301], ["N", 0.1667, 0.1667, 0.2301], ["N", 0.3333, 0.5, 0.2301], ["N", 0.5, 0.8333, 0.2301], ["N", 0.5, 0.3333, 0.2301], ["N", 0.6667, 0.6667, 0.2301], ["N", 0.8333, 1.0, 0.2301], ["N", 0.6667, 0.1667, 0.2301], ["N", 0.8333, 0.5, 0.2301], ["N", 0.0, 0.8333, 0.2301], ["N", 1.0, 0.3333, 0.2301], ["H", 0.3333, 1.0, 0.2514], ["H", 0.1667, 0.1667, 0.2514], ["H", 0.3333, 0.5, 0.2514], ["H", 0.5, 0.8333, 0.2514], ["H", 0.6667, 0.6667, 0.2514], ["H", 0.6667, 0.1667, 0.2514], ["H", 0.8333, 0.5, 0.2514], ["H", 0.0, 0.8333, 0.2514], ["H", 1.0, 0.3333, 0.2514], ["O", 0.7556, 0.3467, 0.9611], ["Al", 0.6942, 0.5335, 0.748], ["O", 0.2315, 0.6691, 0.8104], ["Al", 0.0847, 0.0184, 0.6954], ["O", 0.7973, 0.5111, 0.7142], ["Al", 0.3426, 0.7255, 0.9013], ["O", 0.6541, 0.364, 0.6194], ["Al", 0.2153, 0.5356, 0.7475], ["O", 0.7195, 0.5079, 0.9203], ["O", 0.9431, 0.2774, 0.9174], ["O", 0.4899, 0.8777, 0.8141], ["Al", 0.8888, 0.8108, 0.8963], ["Al", 0.6827, 0.8742, 0.9004], ["O", 0.892, 0.1776, 0.6875], ["Al", 0.1684, 0.166, 0.6402], ["Al", 0.863, 0.522, 0.9435], ["Al", 0.5166, 0.2322, 0.8355], ["O", 0.2757, 0.9116, 0.7816], ["O", 0.2105, 0.8991, 0.9611], ["Al", 0.4559, 0.107, 0.7356], ["O", 0.8606, 0.6794, 0.8704], ["O", 0.166, 0.2289, 0.923], ["Sn", 0.8194, 0.5043, 0.6443], ["O", 0.8738, 0.6778, 0.6192], ["Al", 0.9568, 0.8724, 0.7587], ["Al", 0.269, 0.5964, 0.6829], ["O", 0.056, 0.6836, 0.7141], ["Al", 0.4729, 0.0185, 0.7979], ["Al", 0.5724, 0.532, 0.8114], ["O", 0.8853, 0.4375, 0.8155], ["O", 0.6579, 0.8825, 0.8635], ["O", 0.836, 0.3751, 0.6695], ["Al", 0.8725, 0.566, 0.797], ["O", 0.9869, 0.7494, 0.7764], ["O", 0.0358, 0.1685, 0.7276], ["Sn", 0.1542, 0.6683, 0.8482], ["O", 0.0332, 0.0378, 0.9601], ["O", 0.6181, 0.9029, 0.712], ["O", 0.1835, 0.8415, 0.8655], ["O", 0.4549, 0.3432, 0.9063], ["Al", 0.1827, 0.5467, 0.9509], ["O", 0.3568, 0.721, 0.8645], ["Al", 0.0244, 0.8259, 0.6416], ["O", 0.6754, 0.9873, 0.9253], ["O", 0.4554, 0.9633, 0.6246], ["O", 0.197, 0.5647, 0.9143], ["O", 0.9775, 0.4787, 0.6234], ["Sn", 0.8368, 0.2457, 0.8144], ["Al", 0.3054, 0.975, 0.8858], ["Al", 0.3108, 0.8145, 0.6361], ["O", 0.9088, 0.688, 0.6663], ["O", 0.0273, 0.5494, 0.9619], ["Sn", 0.4534, 0.8436, 0.7351], ["O", 0.3682, 0.1869, 0.7544], ["Al", 0.8484, 0.9932, 0.854], ["O", 0.8254, 0.1594, 0.6244], ["Sn", 0.6426, 0.6119, 0.9417], ["O", 0.1453, 0.3786, 0.9636], ["Al", 0.5413, 0.2628, 0.8935], ["O", 0.0948, 0.047, 0.7775], ["O", 0.3965, 0.6947, 0.764], ["O", 0.9415, 0.2242, 0.7835], ["Sn", 0.9002, 0.728, 0.7059], ["O", 0.554, 0.4927, 0.7747], ["O", 0.2648, 0.0516, 0.9159], ["O", 0.4957, 0.4988, 0.6216], ["O", 0.872, 0.1522, 0.8445], ["Al", 0.0429, 0.3039, 0.706], ["O", 0.2966, 0.6539, 0.7178], ["O", 0.062, 0.9198, 0.7267], ["O", 0.437, 0.1274, 0.868], ["O", 0.7947, 0.718, 0.7406], ["Al", 0.1109, 0.9538, 0.9402], ["O", 0.4793, 0.478, 0.9622], ["O", 0.5611, 0.163, 0.9211], ["O", 0.5003, 0.9791, 0.9629], ["Al", 0.7944, 0.5121, 0.887], ["O", 0.3463, 0.9347, 0.7188], ["Sn", 0.9518, 0.3081, 0.6493], ["O", 0.3434, 0.689, 0.9628], ["Sn", 0.5074, 0.6691, 0.6395], ["O", 0.9239, 0.5053, 0.9087], ["Al", 0.8964, 0.7462, 0.8354], ["O", 0.6706, 0.8195, 0.6231], ["Al", 0.5112, 0.7893, 0.8441], ["Al", 0.0031, 0.1339, 0.7651], ["Al", 0.9632, 0.5308, 0.7378], ["Al", 0.3231, 0.2402, 0.9281], ["O", 0.2645, 0.7492, 0.6705], ["Al", 0.2019, 0.8217, 0.6971], ["Al", 0.0316, 0.4395, 0.8982], ["O", 0.2743, 0.4114, 0.7512], ["O", 0.3393, 0.675, 0.6224], ["Al", 0.3977, 0.7053, 0.7993], ["O", 0.7178, 0.7399, 0.9103], ["O", 0.1241, 0.288, 0.6253], ["O", 0.522, 0.0259, 0.7604], ["O", 0.6824, 0.3552, 0.8707], ["O", 0.3865, 0.116, 0.8102], ["O", 0.6342, 0.7841, 0.964], ["O", 0.1104, 0.6048, 0.7634], ["Al", 0.2633, 0.0687, 0.7828], ["O", 0.1591, 0.8107, 0.6229], ["O", 0.4976, 0.6506, 0.82], ["Al", 0.032, 0.2119, 0.9435], ["O", 0.8674, 0.1588, 0.9638], ["O", 0.816, 0.488, 0.7636], ["O", 0.1367, 0.9105, 0.6751], ["O", 0.9066, 0.9041, 0.8339], ["O", 0.8143, 0.6333, 0.9642], ["O", 0.609, 0.4254, 0.6668], ["O", 0.0237, 0.7002, 0.8221], ["Al", 0.6324, 0.3766, 0.7006], ["Al", 0.3861, 0.0206, 0.9412], ["O", 0.878, 0.9628, 0.889], ["O", 0.426, 0.6038, 0.6748], ["Sn", 0.8221, 0.0089, 0.7141], ["O", 0.5106, 0.3835, 0.8304], ["O", 0.7603, 0.6211, 0.8133], ["O", 0.6248, 0.1666, 0.816], ["O", 0.0386, 0.4221, 0.7297], ["O", 1.0, 0.8152, 0.9206], ["O", 0.8923, 0.9084, 0.6901], ["O", 0.0495, 0.9908, 0.6255], ["O", 0.3572, 0.8876, 0.9115], ["O", 0.856, 0.9661, 0.7547], ["O", 0.1246, 0.4246, 0.6773], ["Sn", 0.7433, 0.1859, 0.9357], ["Al", 0.5246, 0.8396, 0.947], ["Al", 0.1399, 0.7411, 0.7873], ["O", 0.1596, 0.1703, 0.6761], ["Al", 0.508, 0.3566, 0.6368], ["O", 0.3712, 0.1725, 0.9595], ["O", 0.545, 0.4338, 0.7251], ["O", 0.4978, 0.7476, 0.9145], ["Al", 0.4125, 0.3765, 0.7511], ["O", 0.0611, 0.4816, 0.8634], ["O", 0.3418, 0.2131, 0.6258], ["O", 0.571, 0.2086, 0.711]]}, "structure_after_r2scan": {"lattice_angstrom": [[9.567, 5.524, 0.0], [-9.567, 5.524, 0.0], [0.0, 0.0, 47.935]], "sites_fractional": [["Ga", 0.9936, 0.4948, 0.5854], ["Ga", 0.1601, 0.8298, 0.5842], ["Ga", 0.9973, 0.9937, 0.5867], ["Ga", 0.1551, 0.3254, 0.5873], ["Ga", 0.3285, 0.6639, 0.5831], ["Ga", 0.3283, 0.1648, 0.5856], ["Ga", 0.4953, 0.4969, 0.5822], ["Ga", 0.6645, 0.8307, 0.5854], ["Ga", 0.493, 0.9936, 0.5882], ["Ga", 0.6624, 0.3295, 0.5823], ["Ga", 0.831, 0.6626, 0.5819], ["Ga", 0.8287, 0.1631, 0.5869], ["N", 0.1609, 0.6627, 0.5717], ["N", 0.3285, 0.9991, 0.5727], ["N", 0.1616, 0.163, 0.5728], ["N", 0.324, 0.4931, 0.5723], ["N", 0.498, 0.831, 0.5717], ["N", 0.4926, 0.3285, 0.5708], ["N", 0.6631, 0.6634, 0.571], ["N", 0.8326, 0.9967, 0.5732], ["N", 0.6592, 0.1591, 0.5727], ["N", 0.83, 0.4947, 0.5702], ["N", 0.9976, 0.8327, 0.5706], ["N", 0.9951, 0.3295, 0.572], ["Ga", 0.1653, 0.6659, 0.531], ["Ga", 0.3336, 0.0005, 0.5318], ["Ga", 0.1659, 0.1663, 0.5318], ["Ga", 0.3308, 0.4984, 0.5312], ["Ga", 0.5005, 0.8342, 0.5313], ["Ga", 0.4986, 0.3321, 0.5304], ["Ga", 0.6665, 0.6671, 0.5306], ["Ga", 0.8338, 0.9999, 0.532], ["Ga", 0.6655, 0.1644, 0.5318], ["Ga", 0.8337, 0.4993, 0.5303], ["Ga", 0.0005, 0.8345, 0.5306], ["Ga", 0.9995, 0.3327, 0.5316], ["N", 0.0, 0.5, 0.5178], ["N", 0.1667, 0.8333, 0.5178], ["N", 0.0, 0.0, 0.5178], ["N", 0.1667, 0.3333, 0.5178], ["N", 0.3333, 0.6667, 0.5178], ["N", 0.3333, 0.1667, 0.5178], ["N", 0.5, 0.5, 0.5178], ["N", 0.6667, 0.8333, 0.5178], ["N", 0.5, 0.0, 0.5178], ["N", 0.6667, 0.3333, 0.5178], ["N", 0.8333, 0.6667, 0.5178], ["N", 0.8333, 0.1667, 0.5178], ["Ga", 0.0, 0.5, 0.477], ["Ga", 0.1667, 0.8333, 0.477], ["Ga", 0.0, 0.0, 0.477], ["Ga", 0.1667, 0.3333, 0.477], ["Ga", 0.3333, 0.6667, 0.477], ["Ga", 0.3333, 0.1667, 0.477], ["Ga", 0.5, 0.5, 0.477], ["Ga", 0.6667, 0.8333, 0.477], ["Ga", 0.5, 0.0, 0.477], ["Ga", 0.6667, 0.3333, 0.477], ["Ga", 0.8333, 0.6667, 0.477], ["Ga", 0.8333, 0.1667, 0.477], ["N", 0.1667, 0.6667, 0.4636], ["N", 0.3333, 1.0, 0.4636], ["N", 0.1667, 0.1667, 0.4636], ["N", 0.3333, 0.5, 0.4636], ["N", 0.5, 0.8333, 0.4636], ["N", 0.5, 0.3333, 0.4636], ["N", 0.6667, 0.6667, 0.4636], ["N", 0.8333, 1.0, 0.4636], ["N", 0.6667, 0.1667, 0.4636], ["N", 0.8333, 0.5, 0.4636], ["N", 0.0, 0.8333, 0.4636], ["N", 1.0, 0.3333, 0.4636], ["Ga", 0.1667, 0.6667, 0.4228], ["Ga", 0.3333, 1.0, 0.4228], ["Ga", 0.1667, 0.1667, 0.4228], ["Ga", 0.3333, 0.5, 0.4228], ["Ga", 0.5, 0.8333, 0.4228], ["Ga", 0.5, 0.3333, 0.4228], ["Ga", 0.6667, 0.6667, 0.4228], ["Ga", 0.8333, 1.0, 0.4228], ["Ga", 0.6667, 0.1667, 0.4228], ["Ga", 0.8333, 0.5, 0.4228], ["Ga", 0.0, 0.8333, 0.4228], ["Ga", 1.0, 0.3333, 0.4228], ["N", 0.0, 0.5, 0.4094], ["N", 0.1667, 0.8333, 0.4094], ["N", 0.0, 0.0, 0.4094], ["N", 0.1667, 0.3333, 0.4094], ["N", 0.3333, 0.6667, 0.4094], ["N", 0.3333, 0.1667, 0.4094], ["N", 0.5, 0.5, 0.4094], ["N", 0.6667, 0.8333, 0.4094], ["N", 0.5, 0.0, 0.4094], ["N", 0.6667, 0.3333, 0.4094], ["N", 0.8333, 0.6667, 0.4094], ["N", 0.8333, 0.1667, 0.4094], ["Ga", 0.0, 0.5, 0.3686], ["Ga", 0.1667, 0.8333, 0.3686], ["Ga", 0.0, 0.0, 0.3686], ["Ga", 0.1667, 0.3333, 0.3686], ["Ga", 0.3333, 0.6667, 0.3686], ["Ga", 0.3333, 0.1667, 0.3686], ["Ga", 0.5, 0.5, 0.3686], ["Ga", 0.6667, 0.8333, 0.3686], ["Ga", 0.5, 0.0, 0.3686], ["Ga", 0.6667, 0.3333, 0.3686], ["Ga", 0.8333, 0.6667, 0.3686], ["Ga", 0.8333, 0.1667, 0.3686], ["N", 0.1667, 0.6667, 0.3552], ["N", 0.3333, 1.0, 0.3552], ["N", 0.1667, 0.1667, 0.3552], ["N", 0.3333, 0.5, 0.3552], ["N", 0.5, 0.8333, 0.3552], ["N", 0.5, 0.3333, 0.3552], ["N", 0.6667, 0.6667, 0.3552], ["N", 0.8333, 1.0, 0.3552], ["N", 0.6667, 0.1667, 0.3552], ["N", 0.8333, 0.5, 0.3552], ["N", 0.0, 0.8333, 0.3552], ["N", 1.0, 0.3333, 0.3552], ["H", 0.3333, 1.0, 0.334], ["H", 0.1667, 0.1667, 0.334], ["H", 0.3333, 0.5, 0.334], ["H", 0.5, 0.8333, 0.334], ["H", 0.6667, 0.6667, 0.334], ["H", 0.6667, 0.1667, 0.334], ["H", 0.8333, 0.5, 0.334], ["H", 0.0, 0.8333, 0.334], ["H", 1.0, 0.3333, 0.334], ["Ga", 0.0032, 0.5069, 0.0009], ["Ga", 0.1749, 0.8428, 0.9982], ["Ga", 0.0061, 0.0071, 0.9985], ["Ga", 0.1694, 0.3442, 0.0008], ["Ga", 0.3411, 0.6748, 0.0017], ["Ga", 0.3419, 0.1733, 0.9977], ["Ga", 0.5006, 0.4998, 0.0005], ["Ga", 0.6701, 0.8311, 0.0013], ["Ga", 0.5017, 0.0012, 0.0017], ["Ga", 0.6784, 0.337, 0.9983], ["Ga", 0.8362, 0.6687, 0.0024], ["Ga", 0.8397, 0.1684, 0.0014], ["N", 0.1723, 0.6751, 0.0134], ["N", 0.3384, 0.007, 0.0137], ["N", 0.1746, 0.1764, 0.012], ["N", 0.3372, 0.5056, 0.0141], ["N", 0.5067, 0.8382, 0.0146], ["N", 0.5096, 0.3357, 0.0124], ["N", 0.6681, 0.6656, 0.0146], ["N", 0.8376, 0.9994, 0.0135], ["N", 0.6711, 0.1682, 0.0128], ["N", 0.8372, 0.5021, 0.0144], ["N", 0.0057, 0.8392, 0.0123], ["N", 0.001, 0.3388, 0.0145], ["Ga", 0.1672, 0.6684, 0.054], ["Ga", 0.3334, 0.001, 0.0539], ["Ga", 0.1683, 0.1681, 0.0532], ["Ga", 0.3338, 0.5005, 0.0544], ["Ga", 0.5009, 0.834, 0.0548], ["Ga", 0.5014, 0.333, 0.0533], ["Ga", 0.6664, 0.6661, 0.0547], ["Ga", 0.8342, 0.9996, 0.0541], ["Ga", 0.6672, 0.1674, 0.0539], ["Ga", 0.8334, 0.4994, 0.0545], ["Ga", 0.0016, 0.8348, 0.0535], ["Ga", 0.0002, 0.3344, 0.0546], ["N", 0.0, 0.5, 0.0675], ["N", 0.1667, 0.8333, 0.0675], ["N", 0.0, 0.0, 0.0675], ["N", 0.1667, 0.3333, 0.0675], ["N", 0.3333, 0.6667, 0.0675], ["N", 0.3333, 0.1667, 0.0675], ["N", 0.5, 0.5, 0.0675], ["N", 0.6667, 0.8333, 0.0675], ["N", 0.5, 0.0, 0.0675], ["N", 0.6667, 0.3333, 0.0675], ["N", 0.8333, 0.6667, 0.0675], ["N", 0.8333, 0.1667, 0.0675], ["Ga", 0.0, 0.5, 0.1084], ["Ga", 0.1667, 0.8333, 0.1084], ["Ga", 0.0, 0.0, 0.1084], ["Ga", 0.1667, 0.3333, 0.1084], ["Ga", 0.3333, 0.6667, 0.1084], ["Ga", 0.3333, 0.1667, 0.1084], ["Ga", 0.5, 0.5, 0.1084], ["Ga", 0.6667, 0.8333, 0.1084], ["Ga", 0.5, 0.0, 0.1084], ["Ga", 0.6667, 0.3333, 0.1084], ["Ga", 0.8333, 0.6667, 0.1084], ["Ga", 0.8333, 0.1667, 0.1084], ["N", 0.1667, 0.6667, 0.1217], ["N", 0.3333, 1.0, 0.1217], ["N", 0.1667, 0.1667, 0.1217], ["N", 0.3333, 0.5, 0.1217], ["N", 0.5, 0.8333, 0.1217], ["N", 0.5, 0.3333, 0.1217], ["N", 0.6667, 0.6667, 0.1217], ["N", 0.8333, 1.0, 0.1217], ["N", 0.6667, 0.1667, 0.1217], ["N", 0.8333, 0.5, 0.1217], ["N", 0.0, 0.8333, 0.1217], ["N", 1.0, 0.3333, 0.1217], ["Ga", 0.1667, 0.6667, 0.1625], ["Ga", 0.3333, 1.0, 0.1625], ["Ga", 0.1667, 0.1667, 0.1625], ["Ga", 0.3333, 0.5, 0.1625], ["Ga", 0.5, 0.8333, 0.1625], ["Ga", 0.5, 0.3333, 0.1625], ["Ga", 0.6667, 0.6667, 0.1625], ["Ga", 0.8333, 1.0, 0.1625], ["Ga", 0.6667, 0.1667, 0.1625], ["Ga", 0.8333, 0.5, 0.1625], ["Ga", 0.0, 0.8333, 0.1625], ["Ga", 1.0, 0.3333, 0.1625], ["N", 0.0, 0.5, 0.1759], ["N", 0.1667, 0.8333, 0.1759], ["N", 0.0, 0.0, 0.1759], ["N", 0.1667, 0.3333, 0.1759], ["N", 0.3333, 0.6667, 0.1759], ["N", 0.3333, 0.1667, 0.1759], ["N", 0.5, 0.5, 0.1759], ["N", 0.6667, 0.8333, 0.1759], ["N", 0.5, 0.0, 0.1759], ["N", 0.6667, 0.3333, 0.1759], ["N", 0.8333, 0.6667, 0.1759], ["N", 0.8333, 0.1667, 0.1759], ["Ga", 0.0, 0.5, 0.2167], ["Ga", 0.1667, 0.8333, 0.2167], ["Ga", 0.0, 0.0, 0.2167], ["Ga", 0.1667, 0.3333, 0.2167], ["Ga", 0.3333, 0.6667, 0.2167], ["Ga", 0.3333, 0.1667, 0.2167], ["Ga", 0.5, 0.5, 0.2167], ["Ga", 0.6667, 0.8333, 0.2167], ["Ga", 0.5, 0.0, 0.2167], ["Ga", 0.6667, 0.3333, 0.2167], ["Ga", 0.8333, 0.6667, 0.2167], ["Ga", 0.8333, 0.1667, 0.2167], ["N", 0.1667, 0.6667, 0.2301], ["N", 0.3333, 1.0, 0.2301], ["N", 0.1667, 0.1667, 0.2301], ["N", 0.3333, 0.5, 0.2301], ["N", 0.5, 0.8333, 0.2301], ["N", 0.5, 0.3333, 0.2301], ["N", 0.6667, 0.6667, 0.2301], ["N", 0.8333, 1.0, 0.2301], ["N", 0.6667, 0.1667, 0.2301], ["N", 0.8333, 0.5, 0.2301], ["N", 0.0, 0.8333, 0.2301], ["N", 1.0, 0.3333, 0.2301], ["H", 0.3333, 1.0, 0.2514], ["H", 0.1667, 0.1667, 0.2514], ["H", 0.3333, 0.5, 0.2514], ["H", 0.5, 0.8333, 0.2514], ["H", 0.6667, 0.6667, 0.2514], ["H", 0.6667, 0.1667, 0.2514], ["H", 0.8333, 0.5, 0.2514], ["H", 0.0, 0.8333, 0.2514], ["H", 1.0, 0.3333, 0.2514], ["O", 0.7493, 0.3461, 0.9611], ["Al", 0.6662, 0.5258, 0.7481], ["O", 0.2085, 0.6637, 0.8104], ["Al", 0.062, 0.0027, 0.6946], ["O", 0.7685, 0.5014, 0.7142], ["Al", 0.3316, 0.7247, 0.9011], ["O", 0.6441, 0.3597, 0.6194], ["Al", 0.1894, 0.5304, 0.7477], ["O", 0.7143, 0.5103, 0.9212], ["O", 0.9349, 0.2785, 0.9172], ["O", 0.4666, 0.872, 0.8138], ["Al", 0.8782, 0.813, 0.8959], ["Al", 0.6697, 0.8719, 0.9], ["O", 0.8767, 0.1695, 0.6867], ["Al", 0.1571, 0.1572, 0.6403], ["Al", 0.8574, 0.5225, 0.944], ["Al", 0.4827, 0.219, 0.8344], ["O", 0.2486, 0.9026, 0.7809], ["O", 0.2034, 0.8993, 0.9611], ["Al", 0.4253, 0.0971, 0.7354], ["O", 0.8489, 0.679, 0.8706], ["O", 0.1598, 0.2305, 0.9231], ["Sn", 0.8073, 0.4965, 0.6446], ["O", 0.8685, 0.6706, 0.6188], ["Al", 0.9291, 0.8628, 0.7587], ["Al", 0.2537, 0.5875, 0.6832], ["O", 0.0292, 0.6723, 0.7141], ["Al", 0.4442, 0.0096, 0.7974], ["Al", 0.5482, 0.5249, 0.8119], ["O", 0.8612, 0.4319, 0.8153], ["O", 0.6397, 0.8769, 0.8631], ["O", 0.8274, 0.3702, 0.6698], ["Al", 0.8456, 0.5584, 0.7969], ["O", 0.9586, 0.7396, 0.7765], ["O", 0.0034, 0.1623, 0.7293], ["Sn", 0.1361, 0.668, 0.8483], ["O", 0.0279, 0.0375, 0.9604], ["O", 0.5964, 0.8981, 0.7123], ["O", 0.1702, 0.8442, 0.865], ["O", 0.448, 0.3413, 0.9061], ["Al", 0.1768, 0.5471, 0.9508], ["O", 0.3395, 0.7195, 0.8643], ["Al", 0.0087, 0.8155, 0.6414], ["O", 0.6669, 0.9865, 0.9251], ["O", 0.4449, 0.9553, 0.6245], ["O", 0.1886, 0.564, 0.9143], ["O", 0.9662, 0.4707, 0.6236], ["Sn", 0.8064, 0.2391, 0.8155], ["Al", 0.2927, 0.9738, 0.8859], ["Al", 0.2996, 0.808, 0.6363], ["O", 0.8806, 0.6791, 0.666], ["O", 0.022, 0.5497, 0.9623], ["Sn", 0.431, 0.8378, 0.7354], ["O", 0.3391, 0.178, 0.7545], ["Al", 0.8289, 0.9895, 0.8534], ["O", 0.8162, 0.1538, 0.6242], ["Sn", 0.6402, 0.6156, 0.9423], ["O", 0.1402, 0.3797, 0.9638], ["Al", 0.5348, 0.2622, 0.8931], ["O", 0.0641, 0.0363, 0.7778], ["O", 0.3711, 0.6886, 0.7641], ["O", 0.9061, 0.2103, 0.7847], ["Sn", 0.8755, 0.7182, 0.7058], ["O", 0.527, 0.484, 0.7751], ["O", 0.2559, 0.0513, 0.9162], ["O", 0.4842, 0.4933, 0.6216], ["O", 0.8443, 0.1474, 0.8454], ["Al", 0.0172, 0.2976, 0.7072], ["O", 0.2725, 0.6481, 0.7177], ["O", 0.035, 0.9107, 0.7268], ["O", 0.4238, 0.1262, 0.8679], ["O", 0.7677, 0.709, 0.7401], ["Al", 0.1028, 0.9528, 0.9403], ["O", 0.4774, 0.4811, 0.9626], ["O", 0.552, 0.1605, 0.9209], ["O", 0.4937, 0.9788, 0.9628], ["Al", 0.7885, 0.5143, 0.8881], ["O", 0.3204, 0.924, 0.7185], ["Sn", 0.9406, 0.3004, 0.6496], ["O", 0.3382, 0.6892, 0.9628], ["Sn", 0.4956, 0.6626, 0.6399], ["O", 0.9207, 0.5112, 0.9095], ["Al", 0.8743, 0.7408, 0.8353], ["O", 0.6609, 0.81, 0.6236], ["Al", 0.4925, 0.786, 0.8437], ["Al", 0.968, 0.1205, 0.7663], ["Al", 0.9355, 0.5224, 0.7384], ["Al", 0.3163, 0.2396, 0.928], ["O", 0.2455, 0.7377, 0.6703], ["Al", 0.179, 0.8047, 0.6972], ["Al", 0.0225, 0.4406, 0.8982], ["O", 0.2479, 0.4063, 0.7512], ["O", 0.3291, 0.669, 0.6225], ["Al", 0.3741, 0.6987, 0.7994], ["O", 0.7074, 0.7398, 0.9102], ["O", 0.1157, 0.2814, 0.6255], ["O", 0.4951, 0.0191, 0.7601], ["O", 0.6813, 0.3566, 0.8725], ["O", 0.3529, 0.1037, 0.8101], ["O", 0.6294, 0.7861, 0.9639], ["O", 0.0838, 0.5973, 0.7637], ["Al", 0.2319, 0.0573, 0.7824], ["O", 0.1496, 0.8069, 0.6231], ["O", 0.4747, 0.6442, 0.82], ["Al", 0.0259, 0.2148, 0.9433], ["O", 0.8612, 0.1594, 0.9635], ["O", 0.7875, 0.48, 0.7636], ["O", 0.1118, 0.892, 0.6753], ["O", 0.8837, 0.8983, 0.8331], ["O", 0.8113, 0.6356, 0.9648], ["O", 0.5907, 0.4171, 0.6668], ["O", 0.0019, 0.6952, 0.8222], ["Al", 0.6015, 0.3691, 0.7012], ["Al", 0.3794, 0.0212, 0.9412], ["O", 0.8638, 0.9622, 0.8882], ["O", 0.4143, 0.6016, 0.6754], ["Sn", 0.8007, 0.0013, 0.7141], ["O", 0.488, 0.3756, 0.8307], ["O", 0.7357, 0.6145, 0.8139], ["O", 0.5942, 0.1593, 0.8156], ["O", 0.0112, 0.4161, 0.7299], ["O", 0.9904, 0.8184, 0.9201], ["O", 0.8693, 0.8998, 0.6898], ["O", 0.0379, 0.9832, 0.6254], ["O", 0.3451, 0.8861, 0.9113], ["O", 0.8259, 0.953, 0.7549], ["O", 0.1108, 0.4144, 0.6784], ["Sn", 0.7354, 0.1851, 0.9354], ["Al", 0.5172, 0.8389, 0.947], ["Al", 0.1131, 0.7329, 0.7877], ["O", 0.1466, 0.1556, 0.6761], ["Al", 0.4959, 0.3501, 0.6364], ["O", 0.3664, 0.1732, 0.9595], ["O", 0.5158, 0.4273, 0.7253], ["O", 0.487, 0.7475, 0.9144], ["Al", 0.3843, 0.3691, 0.7515], ["O", 0.0464, 0.4809, 0.8632], ["O", 0.3312, 0.2059, 0.6257], ["O", 0.5379, 0.2, 0.7106]]}, "definitions": "The barrier for holes is the channel's valence edge less the insulator's, and that for electrons is the insulator's conduction edge less the channel's. By our own rule, the glass's valence edge passes over one filled level for every 20 anions, which in oxides usually puts it 0.2 to 0.7 eV under the highest, and with nitrogen can put it further. Its conduction edge passes over up to as many empty levels that are spread over fewer than ten atoms.", "run_times": ["r²SCAN and HSE06 on the channel's crystal (4 atoms): 11 s on 16 vCPUs (Intel Xeon).", "melt, quench and vibrations of the glass with PET-MAD, 6 runs (117 atoms): 1,785 to 2,084 s each on 4 vCPUs (AMD EPYC, Intel Xeon).", "r²SCAN relaxation of the glass in the DFT code, 6 runs (117 atoms): 78 to 272 s each on 16 vCPUs (AMD EPYC).", "levels of the glass in the DFT code, once with HSE06 and twice with dielectric-dependent PBE0, 6 runs (117 atoms): 164 to 583 s each on 16 vCPUs (AMD EPYC, Intel Xeon).", "melt and quench of the insulator on the channel with PET-MAD, 10 runs (307 atoms): 689 to 3,049 s each on 16 vCPUs (AMD EPYC, Intel Xeon).", "r²SCAN relaxation of the stack in the DFT code, 10 runs (397 atoms): 289 to 475 s each on 16 vCPUs (AMD EPYC, Intel Xeon)."]}